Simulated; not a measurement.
{"formula": "Ba2RhIrGe2", "space_group": "P-4m2", "property": "Bader charges", "method": {"name": "r²SCAN+rVV10, with Bader's analysis of the density", "program": "our DFT code", "known_error": "In our tests on over 100 crystals, our DFT code's and VASP's mean charges of an element differed by 0.01 e in the median, and by about 0.3 e at most, in perchlorates, where our DFT code's match a calculation with all the electrons."}, "notes": ["A Bader charge is not an oxidation state: in a salt it's usually smaller, and in an alloy it also counts how the atoms share the space.", "Our own script averages the atoms' charges, and gives any maximum of the density on a bond between two like atoms of a non-metal or metalloid to those atoms.", "The values leave out spin–orbit coupling."], "caution": "Some of these results are doubtful; see the notes after them.", "structure": {"cell": {"a": 4.189, "c": 9.647}, "sites": [["Ba", "2g", 0, 0.5, 0.2934], ["Rh", "1a", 0, 0, 0], ["Ir", "1b", 0.5, 0.5, 0], ["Ge", "2g", 0, 0.5, 0.8669]], "relaxed_in": "r²SCAN+rVV10", "starting_structure": "a calculated one from the Open Quantum Materials Database"}, "values": {"mean_charges_e": null}, "ground_state": {"method": "r²SCAN+rVV10", "program": "our DFT code", "energy_above_hull_meV_per_atom": 0, "magnetic_order": "ferromagnetic", "kind_of_order_is_decided_in_this_method": false}, "notes_on_the_results": {"notes": ["A run for this analysis departs from the ground state's: a moment differs by 0.73 μB. So one of the two isn't converged, or they are in different states. For that reason its figures, which follow, don't count as the crystal's values.", "Bader charges, in e, as each element's mean: Ba +1.01, Rh −0.52, Ir −0.90 and Ge −0.30.", "The atoms' regions have mean volumes, in Å³, of: Ba 38.5, Rh 18.7, Ir 21.8 and Ge 25.9.", "The remaining notes are on the crystal's structure and ground state.", "The magnetic order is undecided, since a rougher run with opposed spins, which are slight within the atomic spheres, ended near or below parallel spins and wasn't followed up. DFT often gives a metal weak moments that the real one lacks, so this one's may not be real.", "The moments vanish in a run with spin–orbit coupling, so the magnetic order that is given may exist only without it."]}, "run_times": {"this_property": ["Our DFT code, r²SCAN+rVV10 single point with Bader charges, 2 runs (6 atoms, 576 k-points, spin-polarised): 3.4 to 5.8 min each on 4 vCPUs (AMD EPYC)."]}}